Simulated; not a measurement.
{"formula": "U(HPO3)2", "space_group": "P-3m1", "property": "band gap", "method": {"name": "HSE06, without phonons or spin–orbit coupling", "program": "dft", "known_error": "We have no test on such magnets, and in our tests on four magnetic dioxides of actinides HSE06 missed the measured gap by 0.3 eV on average."}, "notes": ["Whether the gap is direct is judged in the zone of the magnetic cell, which is twice as large as the crystal's primitive cell and folds its bands.", "Spin–orbit coupling, which is left out, splits a partly filled f shell, and may change this gap markedly.", "The remaining notes are on the crystal's structure and ground state.", "A partly filled 5f shell has several states in r²SCAN, and a calculation can end in one that is up to 0.1 eV per atom above the lowest, with another gap and another ranking of the magnetic orders.", "The ground state's moments on uranium are the spins alone, without the orbital moments that spin–orbit coupling brings. The real moments on uranium, and their order, may be quite different, or they may vanish.", "r²SCAN puts the filled 5f levels of uranium too high and the empty ones too low, so the real gap may be much wider than r²SCAN's, as it was by 1.5 to 2 eV in our tests of three dioxides.", "r²SCAN+rVV10 can choose the wrong magnetic order, or give one to a crystal that really has none."], "caution": "The crystal's structure or ground state is in some doubt; see the notes after the results.", "values": {"band_gap_eV": 3.37, "gap_type": "indirect", "least_direct_gap_eV": 3.46, "band_gap_with_spin_orbit_eV": null}, "structure": {"cell": {"a": 5.768, "c": 5.17}, "sites": [["U", "1a", 0, 0, 0], ["H", "2d", "1/3", "2/3", 0.4046], ["P", "2d", "1/3", "2/3", 0.675], ["O", "6i", 0.1873, 0.8127, 0.7615]], "relaxed_in": "r²SCAN+rVV10", "starting_structure": "a calculated one from the Open Quantum Materials Database"}, "ground_state": {"method": "r²SCAN+rVV10", "program": "dft", "energy_above_hull_meV_per_atom": 6, "band_gap_eV": 1.17, "band_gap_with_spin_orbit_eV": 1.05, "magnetic_order": "antiferromagnetic", "kind_of_order_is_decided_in_this_method": false}, "notes_on_the_results": {"notes": ["HSE06 with spin–orbit coupling isn't set up here for magnets. The change that the coupling makes in r²SCAN+rVV10 would leave a gap of 3.25 eV, but what it does to this partly filled shell there needn't hold in HSE06.", "The remaining notes are on the crystal's structure and ground state.", "In its magnetic order, a distortion strains the crystal by up to 1.3% and shifts atoms by up to 0.04 Å, which is averaged out in the structure that is given.", "A run with spin–orbit coupling can settle in several states, so it was started both afresh and from the saved density of a run without the coupling. The start from the density gives the values with the coupling, since it ended 47 meV per uranium atom below the fresh start, which had a gap of 0.82 eV. These starts can't rule out a still lower state. Each run that read the density was on the DFT code, and its time includes a repeat of the run that saved it.", "The magnetic order is undecided, since the states that were compared may fill their orbitals differently."]}, "run_times": {"this_property": ["HSE06 single point with band energies, 2 runs (22 atoms, 24 k-points, bands at 4 k-points, spin-polarised): 5.1 to 5.4 min each on 16 vCPUs (AMD EPYC).", "PBEsol+U single point, 2 runs (22 atoms, 8 k-points, spin-polarised): 9 to 18 s each on 4 vCPUs (AMD EPYC).", "PBEsol+U search for the lowest filling of the orbitals (22 atoms, 8 k-points, spin-polarised, light settings): 35 s on 4 vCPUs (AMD EPYC).", "Together these used 2.9 vCPU-hours."]}}